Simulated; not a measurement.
{"series": "dissociative adsorption, as the cover of the other sites changes (reaction: SiH₃CH₃(g) → SiH₂CH₃* + H*; crystal: Si; face: (001)-2×1 with rebonded SB steps; at two neighbouring rebonded atoms at a step's foot (bare Si and bare Si))", "what_changes": "the cover of the other sites", "about": "These values are gathered from the members' own records, and the series may have further members that aren't given here. A pair of members is compared in the methods that have both. The methods disagree on it if two put it in opposite orders, each by more than any stated margin, and it's otherwise too close to tell if one is within that margin. Signs are counted likewise. A percentage is null where the mean size is within the margin. Agreement between methods doesn't show that they're right.", "quantities": [{"quantity": "the barrier from the lowest earlier minimum on the surface to the saddle, in eV", "methods_and_checks": ["Plane-wave PAW DFT on slabs in the DFT code, with no zero-point terms. A learned potential proposed the structures, r²SCAN+rVV10 converged them, and any other method is a single point on those. This sort of step missed our check against measurements. Against 3 measured activation energies of hydrides' and HCl's sticking on Si(001) and Ge(001), with zero-point terms added and the lowest of our mechanisms for each, r²SCAN+rVV10 was off by 0.33 eV on average (98% of their mean size), and too low in each. On the same structures the error was 0.26 eV (77%) in HSE06-D3(BJ), 0.21 eV (62%) in rev-vdW-DF2, 0.19 eV (57%) in RPBE. An apparent activation energy of sticking is only a rough measure of the saddle's energy from the gas. RPBE has no dispersion term, so can put a state that dispersion binds, as it does a large adsorbed molecule, far too high. The methods' agreement is therefore also counted without it."], "members": [{"member": "H", "note": "Its own record lists a doubt. Its saddle is very loose, or another motion's.", "r²SCAN+rVV10": 0.08, "HSE06-D3(BJ)": 0.12, "rev-vdW-DF2": 0.09, "RPBE": 0.01}, {"member": "none", "note": "Its own record lists a doubt.", "r²SCAN+rVV10": 0.29, "HSE06-D3(BJ)": 0.36, "rev-vdW-DF2": 0.3, "RPBE": 0.21}], "agreement": {"margin": 0.03, "all methods but RPBE": {"on_each_member's_sign": {"agree": 2, "disagree": 0}, "on_each_pair's_order": {"agree": 1, "disagree": 0}}, "all methods": {"on_each_member's_sign": {"agree": 1, "disagree": 0, "too_close_to_tell": 1}, "on_each_pair's_order": {"agree": 1, "disagree": 0}}, "HSE06-D3(BJ) against r²SCAN+rVV10": {"on_each_member's_sign": {"agree": 2, "disagree": 0}, "on_each_pair's_order": {"agree": 1, "disagree": 0}, "mean_difference": 0.055, "mean_absolute_difference_as_percent_of_the_mean_size": 29.7, "mean_absolute_difference_in_changes_between_members_as_percent_of_their_mean_size": 14.3}, "rev-vdW-DF2 against r²SCAN+rVV10": {"on_each_member's_sign": {"agree": 2, "disagree": 0}, "on_each_pair's_order": {"agree": 1, "disagree": 0}, "mean_difference": 0.01, "mean_absolute_difference_as_percent_of_the_mean_size": 5.4, "mean_absolute_difference_in_changes_between_members_as_percent_of_their_mean_size": 0.0}, "RPBE against r²SCAN+rVV10": {"on_each_member's_sign": {"agree": 1, "disagree": 0, "too_close_to_tell": 1}, "on_each_pair's_order": {"agree": 1, "disagree": 0}, "mean_difference": -0.075, "mean_absolute_difference_as_percent_of_the_mean_size": 40.5, "mean_absolute_difference_in_changes_between_members_as_percent_of_their_mean_size": 4.8}}}, {"quantity": "the largest rise on the whole way from the reactants to the products, any desorption included, in eV", "methods_and_checks": ["Plane-wave PAW DFT on slabs in the DFT code, with no zero-point terms. A learned potential proposed the structures, r²SCAN+rVV10 converged them, and any other method is a single point on those. This sort of step missed our check against measurements. Against 3 measured activation energies of hydrides' and HCl's sticking on Si(001) and Ge(001), with zero-point terms added and the lowest of our mechanisms for each, r²SCAN+rVV10 was off by 0.33 eV on average (98% of their mean size), and too low in each. On the same structures the error was 0.26 eV (77%) in HSE06-D3(BJ), 0.21 eV (62%) in rev-vdW-DF2, 0.19 eV (57%) in RPBE. An apparent activation energy of sticking is only a rough measure of the saddle's energy from the gas. RPBE has no dispersion term, so can put a state that dispersion binds, as it does a large adsorbed molecule, far too high. The methods' agreement is therefore also counted without it."], "members": [{"member": "H", "note": "Its own record lists a doubt. Its saddle is very loose, or another motion's.", "r²SCAN+rVV10": 0.08, "HSE06-D3(BJ)": 0.12, "rev-vdW-DF2": 0.09, "RPBE": 0.12}, {"member": "none", "note": "Its own record lists a doubt.", "r²SCAN+rVV10": 0.29, "HSE06-D3(BJ)": 0.36, "rev-vdW-DF2": 0.3, "RPBE": 0.21}], "agreement": {"margin": 0.03, "all methods but RPBE": {"on_each_member's_sign": {"agree": 2, "disagree": 0}, "on_each_pair's_order": {"agree": 1, "disagree": 0}}, "all methods": {"on_each_member's_sign": {"agree": 2, "disagree": 0}, "on_each_pair's_order": {"agree": 1, "disagree": 0}}, "HSE06-D3(BJ) against r²SCAN+rVV10": {"on_each_member's_sign": {"agree": 2, "disagree": 0}, "on_each_pair's_order": {"agree": 1, "disagree": 0}, "mean_difference": 0.055, "mean_absolute_difference_as_percent_of_the_mean_size": 29.7, "mean_absolute_difference_in_changes_between_members_as_percent_of_their_mean_size": 14.3}, "rev-vdW-DF2 against r²SCAN+rVV10": {"on_each_member's_sign": {"agree": 2, "disagree": 0}, "on_each_pair's_order": {"agree": 1, "disagree": 0}, "mean_difference": 0.01, "mean_absolute_difference_as_percent_of_the_mean_size": 5.4, "mean_absolute_difference_in_changes_between_members_as_percent_of_their_mean_size": 0.0}, "RPBE against r²SCAN+rVV10": {"on_each_member's_sign": {"agree": 2, "disagree": 0}, "on_each_pair's_order": {"agree": 1, "disagree": 0}, "mean_difference": -0.02, "mean_absolute_difference_as_percent_of_the_mean_size": 32.4, "mean_absolute_difference_in_changes_between_members_as_percent_of_their_mean_size": 57.1}}}, {"quantity": "the saddle's energy from the gas, in eV", "methods_and_checks": ["Plane-wave PAW DFT on slabs in the DFT code, with no zero-point terms. A learned potential proposed the structures, r²SCAN+rVV10 converged them, and any other method is a single point on those. This sort of step missed our check against measurements. Against 3 measured activation energies of hydrides' and HCl's sticking on Si(001) and Ge(001), with zero-point terms added and the lowest of our mechanisms for each, r²SCAN+rVV10 was off by 0.33 eV on average (98% of their mean size), and too low in each. On the same structures the error was 0.26 eV (77%) in HSE06-D3(BJ), 0.21 eV (62%) in rev-vdW-DF2, 0.19 eV (57%) in RPBE. An apparent activation energy of sticking is only a rough measure of the saddle's energy from the gas. RPBE has no dispersion term, so can put a state that dispersion binds, as it does a large adsorbed molecule, far too high. The methods' agreement is therefore also counted without it."], "members": [{"member": "H", "note": "Its own record lists a doubt. Its saddle is very loose, or another motion's.", "r²SCAN+rVV10": -0.23, "HSE06-D3(BJ)": -0.34, "rev-vdW-DF2": -0.44, "RPBE": 0.12}, {"member": "none", "note": "Its own record lists a doubt.", "r²SCAN+rVV10": -0.4, "HSE06-D3(BJ)": -0.49, "rev-vdW-DF2": -0.33, "RPBE": 0.18}], "agreement": {"margin": 0.03, "all methods but RPBE": {"on_each_member's_sign": {"agree": 2, "disagree": 0}, "on_each_pair's_order": {"agree": 0, "disagree": 1}}, "all methods": {"on_each_member's_sign": {"agree": 0, "disagree": 2}, "on_each_pair's_order": {"agree": 0, "disagree": 1}}, "HSE06-D3(BJ) against r²SCAN+rVV10": {"on_each_member's_sign": {"agree": 2, "disagree": 0}, "on_each_pair's_order": {"agree": 1, "disagree": 0}, "mean_difference": -0.1, "mean_absolute_difference_as_percent_of_the_mean_size": 31.7, "mean_absolute_difference_in_changes_between_members_as_percent_of_their_mean_size": 11.8}, "rev-vdW-DF2 against r²SCAN+rVV10": {"on_each_member's_sign": {"agree": 2, "disagree": 0}, "on_each_pair's_order": {"agree": 0, "disagree": 1}, "mean_difference": -0.07, "mean_absolute_difference_as_percent_of_the_mean_size": 44.4, "mean_absolute_difference_in_changes_between_members_as_percent_of_their_mean_size": 164.7}, "RPBE against r²SCAN+rVV10": {"on_each_member's_sign": {"agree": 0, "disagree": 2}, "on_each_pair's_order": {"agree": 0, "disagree": 1}, "mean_difference": 0.465, "mean_absolute_difference_as_percent_of_the_mean_size": 147.6, "mean_absolute_difference_in_changes_between_members_as_percent_of_their_mean_size": 135.3}}}, {"quantity": "the adsorption energy, in eV", "methods_and_checks": ["Plane-wave PAW DFT on slabs in the DFT code, with no zero-point terms. A learned potential proposed the structures, r²SCAN+rVV10 converged them, and any other method is a single point on those. This sort of step missed our check against measurements. Against 3 measured activation energies of hydrides' and HCl's sticking on Si(001) and Ge(001), with zero-point terms added and the lowest of our mechanisms for each, r²SCAN+rVV10 was off by 0.33 eV on average (98% of their mean size), and too low in each. On the same structures the error was 0.26 eV (77%) in HSE06-D3(BJ), 0.21 eV (62%) in rev-vdW-DF2, 0.19 eV (57%) in RPBE. An apparent activation energy of sticking is only a rough measure of the saddle's energy from the gas. RPBE has no dispersion term, so can put a state that dispersion binds, as it does a large adsorbed molecule, far too high. The methods' agreement is therefore also counted without it."], "members": [{"member": "H", "note": "Its own record lists a doubt.", "r²SCAN+rVV10": -0.31, "HSE06-D3(BJ)": -0.46, "rev-vdW-DF2": -0.53, "RPBE": 0.11}, {"member": "none", "note": "Its own record lists a doubt.", "r²SCAN+rVV10": -0.69, "HSE06-D3(BJ)": -0.84, "rev-vdW-DF2": -0.63, "RPBE": -0.03}], "agreement": {"margin": 0.03, "all methods but RPBE": {"on_each_member's_sign": {"agree": 2, "disagree": 0}, "on_each_pair's_order": {"agree": 1, "disagree": 0}}, "all methods": {"on_each_member's_sign": {"agree": 0, "disagree": 1, "too_close_to_tell": 1}, "on_each_pair's_order": {"agree": 1, "disagree": 0}}, "HSE06-D3(BJ) against r²SCAN+rVV10": {"on_each_member's_sign": {"agree": 2, "disagree": 0}, "on_each_pair's_order": {"agree": 1, "disagree": 0}, "mean_difference": -0.15, "mean_absolute_difference_as_percent_of_the_mean_size": 30.0, "mean_absolute_difference_in_changes_between_members_as_percent_of_their_mean_size": 0.0}, "rev-vdW-DF2 against r²SCAN+rVV10": {"on_each_member's_sign": {"agree": 2, "disagree": 0}, "on_each_pair's_order": {"agree": 1, "disagree": 0}, "mean_difference": -0.08, "mean_absolute_difference_as_percent_of_the_mean_size": 28.0, "mean_absolute_difference_in_changes_between_members_as_percent_of_their_mean_size": 73.7}, "RPBE against r²SCAN+rVV10": {"on_each_member's_sign": {"agree": 0, "disagree": 1, "too_close_to_tell": 1}, "on_each_pair's_order": {"agree": 1, "disagree": 0}, "mean_difference": 0.54, "mean_absolute_difference_as_percent_of_the_mean_size": 108.0, "mean_absolute_difference_in_changes_between_members_as_percent_of_their_mean_size": 63.2}}}, {"quantity": "the reaction energy, in eV", "methods_and_checks": ["Plane-wave PAW DFT on slabs in the DFT code, with no zero-point terms. A learned potential proposed the structures, r²SCAN+rVV10 converged them, and any other method is a single point on those. This sort of step missed our check against measurements. Against 3 measured activation energies of hydrides' and HCl's sticking on Si(001) and Ge(001), with zero-point terms added and the lowest of our mechanisms for each, r²SCAN+rVV10 was off by 0.33 eV on average (98% of their mean size), and too low in each. On the same structures the error was 0.26 eV (77%) in HSE06-D3(BJ), 0.21 eV (62%) in rev-vdW-DF2, 0.19 eV (57%) in RPBE. An apparent activation energy of sticking is only a rough measure of the saddle's energy from the gas. RPBE has no dispersion term, so can put a state that dispersion binds, as it does a large adsorbed molecule, far too high. The methods' agreement is therefore also counted without it."], "members": [{"member": "H", "note": "Its own record lists a doubt.", "r²SCAN+rVV10": -2.54, "HSE06-D3(BJ)": -2.69, "rev-vdW-DF2": -2.52, "RPBE": -2.02}, {"member": "none", "note": "Its own record lists a doubt.", "r²SCAN+rVV10": -2.58, "HSE06-D3(BJ)": -2.69, "rev-vdW-DF2": -2.31, "RPBE": -1.78}], "agreement": {"margin": 0.03, "all methods but RPBE": {"on_each_member's_sign": {"agree": 2, "disagree": 0}, "on_each_pair's_order": {"agree": 0, "disagree": 1}}, "all methods": {"on_each_member's_sign": {"agree": 2, "disagree": 0}, "on_each_pair's_order": {"agree": 0, "disagree": 1}}, "HSE06-D3(BJ) against r²SCAN+rVV10": {"on_each_member's_sign": {"agree": 2, "disagree": 0}, "on_each_pair's_order": {"agree": 0, "disagree": 0, "too_close_to_tell": 1}, "mean_difference": -0.13, "mean_absolute_difference_as_percent_of_the_mean_size": 5.1, "mean_absolute_difference_in_changes_between_members_as_percent_of_their_mean_size": 100.0}, "rev-vdW-DF2 against r²SCAN+rVV10": {"on_each_member's_sign": {"agree": 2, "disagree": 0}, "on_each_pair's_order": {"agree": 0, "disagree": 1}, "mean_difference": 0.145, "mean_absolute_difference_as_percent_of_the_mean_size": 5.7, "mean_absolute_difference_in_changes_between_members_as_percent_of_their_mean_size": 625.0}, "RPBE against r²SCAN+rVV10": {"on_each_member's_sign": {"agree": 2, "disagree": 0}, "on_each_pair's_order": {"agree": 0, "disagree": 1}, "mean_difference": 0.66, "mean_absolute_difference_as_percent_of_the_mean_size": 25.8, "mean_absolute_difference_in_changes_between_members_as_percent_of_their_mean_size": 700.0}}}]}